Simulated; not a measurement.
{"series": "dissociative adsorption, as the crystal changes (reaction: PH₂C(CH₃)₃(g) → PH₂* + C(CH₃)₃*; face: (001)-2×1; cover of the other sites: none; site: whichever two nearby dimer atoms give the lowest path)", "what_changes": "the crystal", "about": "These values are gathered from the members' own records, and the series may have further members that aren't given here. A pair of members is compared in the methods that have both. The methods disagree on it if two put it in opposite orders, each by more than any stated margin, and it's otherwise too close to tell if one is within that margin. Signs are counted likewise. A percentage is null where the mean size is within the margin. Agreement between methods doesn't show that they're right.", "quantities": [{"quantity": "the adsorption energy, in eV", "methods_and_checks": ["Plane-wave PAW DFT on slabs in the DFT code, with no zero-point terms. A learned potential proposed the structures, r²SCAN+rVV10 converged them, and any other method is a single point on those. This sort of step missed our check against measurements. Against 3 measured activation energies of hydrides' and HCl's sticking on Si(001) and Ge(001), with zero-point terms added and the lowest of our mechanisms for each, r²SCAN+rVV10 was off by 0.33 eV on average (98% of their mean size), and too low in each. On the same structures the error was 0.26 eV (77%) in HSE06-D3(BJ), 0.21 eV (62%) in rev-vdW-DF2, 0.19 eV (57%) in RPBE. An apparent activation energy of sticking is only a rough measure of the saddle's energy from the gas. RPBE has no dispersion term, so can put a state that dispersion binds, as it does a large adsorbed molecule, far too high. The methods' agreement is therefore also counted without it."], "members": [{"member": "Ge, at whichever two nearby dimer atoms give the lowest path (bare Ge and bare Ge)", "r²SCAN+rVV10": -1.56, "HSE06-D3(BJ)": -1.71, "rev-vdW-DF2": -1.27, "RPBE": -0.47}, {"member": "Si, at whichever two nearby dimer atoms give the lowest path (bare Si and bare Si)", "r²SCAN+rVV10": -1.95, "HSE06-D3(BJ)": -2.14, "rev-vdW-DF2": -1.74, "RPBE": -0.77}], "agreement": {"margin": 0.03, "all methods but RPBE": {"on_each_member's_sign": {"agree": 2, "disagree": 0}, "on_each_pair's_order": {"agree": 1, "disagree": 0}}, "all methods": {"on_each_member's_sign": {"agree": 2, "disagree": 0}, "on_each_pair's_order": {"agree": 1, "disagree": 0}}, "HSE06-D3(BJ) against r²SCAN+rVV10": {"on_each_member's_sign": {"agree": 2, "disagree": 0}, "on_each_pair's_order": {"agree": 1, "disagree": 0}, "mean_difference": -0.17, "mean_absolute_difference_as_percent_of_the_mean_size": 9.7, "mean_absolute_difference_in_changes_between_members_as_percent_of_their_mean_size": 10.3}, "rev-vdW-DF2 against r²SCAN+rVV10": {"on_each_member's_sign": {"agree": 2, "disagree": 0}, "on_each_pair's_order": {"agree": 1, "disagree": 0}, "mean_difference": 0.25, "mean_absolute_difference_as_percent_of_the_mean_size": 14.2, "mean_absolute_difference_in_changes_between_members_as_percent_of_their_mean_size": 20.5}, "RPBE against r²SCAN+rVV10": {"on_each_member's_sign": {"agree": 2, "disagree": 0}, "on_each_pair's_order": {"agree": 1, "disagree": 0}, "mean_difference": 1.14, "mean_absolute_difference_as_percent_of_the_mean_size": 64.7, "mean_absolute_difference_in_changes_between_members_as_percent_of_their_mean_size": 23.1}}}, {"quantity": "the reaction energy, in eV", "methods_and_checks": ["Plane-wave PAW DFT on slabs in the DFT code, with no zero-point terms. A learned potential proposed the structures, r²SCAN+rVV10 converged them, and any other method is a single point on those. This sort of step missed our check against measurements. Against 3 measured activation energies of hydrides' and HCl's sticking on Si(001) and Ge(001), with zero-point terms added and the lowest of our mechanisms for each, r²SCAN+rVV10 was off by 0.33 eV on average (98% of their mean size), and too low in each. On the same structures the error was 0.26 eV (77%) in HSE06-D3(BJ), 0.21 eV (62%) in rev-vdW-DF2, 0.19 eV (57%) in RPBE. An apparent activation energy of sticking is only a rough measure of the saddle's energy from the gas. RPBE has no dispersion term, so can put a state that dispersion binds, as it does a large adsorbed molecule, far too high. The methods' agreement is therefore also counted without it."], "members": [{"member": "Ge, at whichever two nearby dimer atoms give the lowest path (bare Ge and bare Ge)", "r²SCAN+rVV10": -2.05, "HSE06-D3(BJ)": -2.18, "rev-vdW-DF2": -1.65, "RPBE": -0.78}, {"member": "Si, at whichever two nearby dimer atoms give the lowest path (bare Si and bare Si)", "r²SCAN+rVV10": -2.82, "HSE06-D3(BJ)": -2.97, "rev-vdW-DF2": -2.58, "RPBE": -1.59}], "agreement": {"margin": 0.03, "all methods but RPBE": {"on_each_member's_sign": {"agree": 2, "disagree": 0}, "on_each_pair's_order": {"agree": 1, "disagree": 0}}, "all methods": {"on_each_member's_sign": {"agree": 2, "disagree": 0}, "on_each_pair's_order": {"agree": 1, "disagree": 0}}, "HSE06-D3(BJ) against r²SCAN+rVV10": {"on_each_member's_sign": {"agree": 2, "disagree": 0}, "on_each_pair's_order": {"agree": 1, "disagree": 0}, "mean_difference": -0.14, "mean_absolute_difference_as_percent_of_the_mean_size": 5.7, "mean_absolute_difference_in_changes_between_members_as_percent_of_their_mean_size": 2.6}, "rev-vdW-DF2 against r²SCAN+rVV10": {"on_each_member's_sign": {"agree": 2, "disagree": 0}, "on_each_pair's_order": {"agree": 1, "disagree": 0}, "mean_difference": 0.32, "mean_absolute_difference_as_percent_of_the_mean_size": 13.1, "mean_absolute_difference_in_changes_between_members_as_percent_of_their_mean_size": 20.8}, "RPBE against r²SCAN+rVV10": {"on_each_member's_sign": {"agree": 2, "disagree": 0}, "on_each_pair's_order": {"agree": 1, "disagree": 0}, "mean_difference": 1.25, "mean_absolute_difference_as_percent_of_the_mean_size": 51.3, "mean_absolute_difference_in_changes_between_members_as_percent_of_their_mean_size": 5.2}}}]}